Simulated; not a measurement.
{"series": "Capture at the levels of Sr_Ga in wurtzite GaN", "what_changes": "the charge", "about": "These values are gathered from the members' own records, and the series may have further members that aren't given here. A pair of members is compared in the methods that have both. The methods disagree on it if two put it in opposite orders, each by more than any stated margin, and it's otherwise too close to tell if one is within that margin. Signs are counted likewise. A percentage is null where the mean size is within the margin. Agreement between methods doesn't show that they're right.", "quantities": [{"quantity": "the level above the valence band, in eV", "methods_and_checks": ["DFT, in supercells of 120 to 224 sites, with the screened hybrid HSE06, r²SCAN with 1/ε∞ of exact exchange (DD-r²SCAN), the middle-range hybrid HISS and plain r²SCAN. Each has its own band edges and its own curves, along the line between the two charges' minima. A small v is a vacancy. HSE06's levels passed their lab check, missing 55 measured ones, mostly in Si, Ge and GaN, by 0.13 eV on average (10% of the gap), while HISS's and r²SCAN's failed it. HSE06's differences within a host missed by 0.14 eV, nearly their own mean size, its only three in oxides were about 0.4 eV too shallow, and no gate oxide or silicon nitride was checked."], "members": [{"member": "(+1/0)", "note": "Its own record has further notes. It's outside the gap in r²SCAN.", "HSE06": 0.27, "DD-r²SCAN": 0.56, "HISS": 0.65, "r²SCAN": -0.09}, {"member": "(0/-1)", "note": "Its own record has further notes.", "HSE06": 0.76, "DD-r²SCAN": 1.05, "HISS": 1.13, "r²SCAN": 0.36}], "agreement": {"margin": 0.03, "all methods": {"on_each_pair's_order": {"disagree": 0}}, "DD-r²SCAN against HSE06": {"on_each_member's_sign": {"agree": 2, "disagree": 0}, "on_each_pair's_order": {"disagree": 0}, "mean_difference": 0.29, "mean_absolute_difference_as_percent_of_the_mean_size": 56.3, "mean_absolute_difference_in_changes_between_members_as_percent_of_their_mean_size": 0.0}, "HISS against HSE06": {"on_each_member's_sign": {"agree": 2, "disagree": 0}, "on_each_pair's_order": {"disagree": 0}, "mean_difference": 0.375, "mean_absolute_difference_as_percent_of_the_mean_size": 72.8, "mean_absolute_difference_in_changes_between_members_as_percent_of_their_mean_size": 2.0}, "r²SCAN against HSE06": {"on_each_pair's_order": {"disagree": 0}, "mean_difference": -0.38, "mean_absolute_difference_as_percent_of_the_mean_size": 73.8, "mean_absolute_difference_in_changes_between_members_as_percent_of_their_mean_size": 8.2}}}, {"quantity": "the mean of the two charges' relaxation energies, in eV", "methods_and_checks": ["DFT, in supercells of 120 to 224 sites, with the screened hybrid HSE06, r²SCAN with 1/ε∞ of exact exchange (DD-r²SCAN), the middle-range hybrid HISS and plain r²SCAN. Each has its own band edges and its own curves, along the line between the two charges' minima. A small v is a vacancy. These missed their lab check: 20 in HSE06, mostly in GaN, were too large by 0.17 eV on average (53% of their mean), as an offset and not a factor, though changes within a host were good to 28%."], "members": [{"member": "(+1/0)", "note": "Its own record has further notes. HSE06's and r²SCAN's rest on an extended curve.", "HSE06": 0.56, "DD-r²SCAN": 0.62, "HISS": 0.73, "r²SCAN": 0.28}, {"member": "(0/-1)", "note": "Its own record has further notes.", "HSE06": 0.6, "DD-r²SCAN": 0.65, "HISS": 0.74, "r²SCAN": 0.36}], "agreement": {"margin": 0.03, "all methods": {"on_each_member's_sign": {"agree": 2, "disagree": 0}, "on_each_pair's_order": {"agree": 0, "disagree": 0}}, "DD-r²SCAN against HSE06": {"on_each_member's_sign": {"agree": 2, "disagree": 0}, "on_each_pair's_order": {"agree": 0, "disagree": 0}, "mean_difference": 0.055, "mean_absolute_difference_as_percent_of_the_mean_size": 9.5, "mean_absolute_difference_in_changes_between_members_as_percent_of_their_mean_size": 25.0}, "HISS against HSE06": {"on_each_member's_sign": {"agree": 2, "disagree": 0}, "on_each_pair's_order": {"agree": 0, "disagree": 0}, "mean_difference": 0.155, "mean_absolute_difference_as_percent_of_the_mean_size": 26.7, "mean_absolute_difference_in_changes_between_members_as_percent_of_their_mean_size": 75.0}, "r²SCAN against HSE06": {"on_each_member's_sign": {"agree": 2, "disagree": 0}, "on_each_pair's_order": {"disagree": 0}, "mean_difference": -0.26, "mean_absolute_difference_as_percent_of_the_mean_size": 44.8, "mean_absolute_difference_in_changes_between_members_as_percent_of_their_mean_size": 100.0}}}, {"quantity": "the classical barrier to capturing an electron, in eV, where the level is in the gap and the curves give one under 2.5", "methods_and_checks": ["DFT, in supercells of 120 to 224 sites, with the screened hybrid HSE06, r²SCAN with 1/ε∞ of exact exchange (DD-r²SCAN), the middle-range hybrid HISS and plain r²SCAN. Each has its own band edges and its own curves, along the line between the two charges' minima. A small v is a vacancy. These missed their lab check: half of 16 in HSE06 were 0.12 to 2.3 eV where the measured activation energy is under 0.09, so a high one doesn't show that the real capture is slow."], "members": [{"member": "(+1/0)", "note": "Its own record has further notes. HSE06's is 2.2 to over 2.5, by where the extension begins. DD-r²SCAN's and HISS's rest on an extended curve. In HSE06 the range of the electron's barrier includes an extension from a point at which two orbitals seem to mix, which tends to be too high."}, {"member": "(0/-1)", "note": "Its own record has further notes."}]}, {"quantity": "the classical barrier to capturing a hole, in eV, where the level is in the gap and the curves give one under 2.5", "methods_and_checks": ["DFT, in supercells of 120 to 224 sites, with the screened hybrid HSE06, r²SCAN with 1/ε∞ of exact exchange (DD-r²SCAN), the middle-range hybrid HISS and plain r²SCAN. Each has its own band edges and its own curves, along the line between the two charges' minima. A small v is a vacancy. These missed their lab check: half of 16 in HSE06 were 0.12 to 2.3 eV where the measured activation energy is under 0.09, so a high one doesn't show that the real capture is slow."], "members": [{"member": "(+1/0)", "note": "Its own record has further notes. DD-r²SCAN's rests on an extended curve.", "HSE06": 0.04, "DD-r²SCAN": 0.0, "HISS": 0.0}, {"member": "(0/-1)", "note": "Its own record has further notes. HSE06's, DD-r²SCAN's, HISS's and r²SCAN's rest on an extended curve.", "HSE06": 0.02, "HISS": 0.07, "r²SCAN": 0.01}]}]}